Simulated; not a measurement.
{"material": "amorphous Zr₅₃Sr₄₇ oxynitride with 17% N", "nominal_atomic_percent": {"N": 9.95, "O": 48.56, "Sr": 19.5, "Zr": 21.99}, "how_its_cells_were_made": "The learned potential PET-MAD-S 1.6 cooled 6 melts of about 100 atoms (starting temperature 4100 to 4500 K) at 90 to 99 K/ps, with its pressure corrected to DFT's, to 45% of their starting temperature, and then to 300 K in a few ps. VASP, in r²SCAN+rVV10 without spin, then relaxed each glass's atoms and volume at 0 K. Springs kept the hot anions from pairing. So fast a quench leaves more disorder than a real glass has, and the composition may really crystallise or unmix.", "cell": "Number 6 of 6. One cell's values scatter about the glass's.", "atoms_in_the_cell": {"N": 10, "O": 48, "Sr": 19, "Zr": 22}, "structure": {"method": "A learned potential's quench, last relaxed in r²SCAN+rVV10 by our DFT code.", "cubic_cell_side_angstrom": 11.659, "positions_angstrom": {"N": [[11.08, 9.18, 1.59], [7.68, 1.78, 10.94], [5.13, 0.36, 0.22], [9.05, 7.58, 9.55], [9.6, 0.25, 1.99], [9.45, 9.57, 4.01], [5.72, 0.81, 3.32], [8.69, 0.81, 4.97], [6.36, 0.84, 8.63], [5.86, 7.76, 4.15]], "O": [[3.0, 9.46, 10.52], [11.41, 1.2, 5.35], [0.01, 10.45, 6.9], [5.47, 3.76, 0.65], [7.7, 2.1, 2.08], [2.04, 0.28, 0.13], [10.82, 1.56, 10.89], [4.0, 2.88, 2.61], [9.77, 4.63, 4.84], [2.86, 10.45, 2.32], [2.84, 2.14, 9.23], [6.34, 6.74, 10.09], [2.66, 10.43, 7.25], [3.48, 5.73, 3.84], [5.98, 4.1, 3.7], [8.45, 10.41, 11.14], [8.99, 4.33, 9.97], [3.66, 5.78, 9.22], [10.49, 6.01, 7.35], [7.39, 6.53, 7.24], [3.12, 5.7, 1.07], [6.21, 10.68, 6.01], [11.48, 9.35, 9.8], [0.07, 5.63, 10.61], [3.0, 8.38, 4.94], [7.21, 10.07, 2.48], [8.94, 1.43, 7.99], [11.54, 7.88, 5.61], [0.63, 2.71, 2.81], [9.96, 3.65, 0.86], [0.62, 10.14, 4.33], [4.93, 5.13, 6.43], [5.96, 6.29, 1.51], [8.11, 7.99, 0.87], [0.95, 4.69, 6.02], [0.87, 0.08, 9.07], [1.26, 3.3, 11.37], [6.12, 9.68, 9.94], [8.95, 10.48, 6.93], [4.69, 8.84, 1.31], [3.51, 1.92, 5.56], [6.02, 4.03, 9.01], [4.86, 7.7, 7.19], [8.38, 3.98, 7.53], [0.15, 6.52, 3.34], [1.39, 8.14, 7.88], [0.11, 3.19, 8.82], [6.44, 2.24, 6.05]], "Sr": [[10.47, 8.5, 7.75], [0.78, 0.19, 2.31], [4.58, 10.39, 4.1], [10.42, 2.99, 6.85], [4.92, 10.02, 7.93], [10.1, 2.63, 3.54], [2.55, 7.75, 2.59], [7.37, 4.68, 5.53], [7.52, 4.93, 0.2], [4.18, 7.3, 11.11], [1.3, 5.6, 8.36], [10.83, 7.68, 11.29], [4.61, 2.57, 7.69], [0.75, 4.7, 1.55], [10.1, 11.4, 9.32], [7.57, 8.7, 5.75], [3.62, 3.92, 10.78], [1.58, 0.94, 6.93], [2.16, 3.49, 4.33]], "Zr": [[9.24, 1.75, 0.58], [1.57, 9.83, 9.12], [7.63, 2.68, 9.01], [10.33, 11.1, 5.4], [5.17, 2.35, 4.47], [4.44, 6.88, 5.32], [8.82, 5.79, 8.45], [7.56, 8.37, 10.56], [11.25, 5.85, 5.28], [7.77, 0.3, 3.26], [4.66, 4.9, 2.3], [5.42, 5.99, 8.25], [6.65, 11.65, 10.49], [11.15, 8.63, 3.54], [1.49, 9.18, 6.08], [1.35, 1.54, 10.39], [3.59, 10.67, 0.52], [10.96, 3.81, 10.52], [9.2, 9.94, 1.52], [5.69, 1.91, 1.47], [6.36, 8.15, 2.19], [7.51, 0.46, 6.7]]}}, "density": {"method": "The volume that VASP's r²SCAN+rVV10 gave after the learned potential's quench.", "known_error": "It was 4% from the measured density (root mean square) in 45 oxide glasses and dense films.", "g_per_cm3": 4.8}, "thermal_conductivity": {"method": "Calculated by the harmonic theory of Allen and Feldman, in r²SCAN+rVV10 without spin, by our plane-wave PAW DFT code. That relaxed the cell's atoms again at its volume, to 0.003 eV/Å, and found its force constants by perturbation theory, at 500 eV and Γ. They were interpolated to 4×4×4 wavevectors, with the long-ranged forces of the Born charges. A mode's diffusivity sums its couplings to the others by the heat flux, and we gave that sum's delta function a Gaussian's standard deviation of 0.96 meV, which is four spacings of the lower half of the modes. The modes have Bose–Einstein statistics, and the structure is frozen at every temperature. Anharmonicity, the long free paths of sound waves, any electrons' heat and a film's interfaces are left out.", "known_error": "It usually reads low, and it failed its check on films. For about 55 bulk oxide glasses at room temperature, it gave a median 0.8 of the measured value, and 0.65 to 1.1 for eight in ten. About a quarter of those were measured as diffusivities, which we multiplied by our own heat capacities. For 19 oxide and nitride films the median was 0.8 too, but that range was 0.5 to 1.6, and it predicted the changes between one laboratory's films no better than assuming none. In–Zn and In–Ga–Zn oxides read 0.45 to 0.75, and no oxide of Hf or Zr could be checked. Other temperatures are nearly unchecked, and the cold values can be much lower still, as Si₃N₄'s was at 100 K.", "at_300_k_w_per_m_k": 0.739, "along_x_y_and_z_at_300_k_w_per_m_k": [0.684, 0.759, 0.773], "by_temperature_w_per_m_k": {"100 K": 0.425, "150 K": 0.554, "200 K": 0.641, "250 K": 0.699, "300 K": 0.739, "400 K": 0.786, "500 K": 0.812, "600 K": 0.827}}, "dielectric_response": {"method": "Perturbation theory in r²SCAN+rVV10 by our DFT code, on a shifted 2×2×2 mesh, with the ions' part from the harmonic modes at Γ. One soft mode can dominate that part in a cell.", "known_error": "These weren't themselves checked against measurements. In 356 oxide cells both constants were a median 2% above those of a method in VASP, whose static constant erred by about 25% against measured oxides. That one was 1.6 to 1.8 times too high for five of nine films with much La or Zr, and only 0.4 to 0.6 of the four highest measured constants, those of Nb₂O₅, SrTa₂O₆, LaLuO₃ and a bismuth borate.", "electronic_dielectric_constant": 4.12, "static_dielectric_constant": 17.7, "mean_born_charges_e": {"N": -2.94, "O": -2.43, "Sr": 2.51, "Zr": 4.47}}, "run_times": ["r²SCAN+rVV10 relaxation, perturbation theory with a field and Allen–Feldman sums in our DFT code (99 atoms): 655 s on 16 vCPUs (AMD EPYC)."]}